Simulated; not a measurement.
{"formula": "YMnGeO5", "space_group": "P-1", "property": "band gap and magnetic moments under pressure", "method": {"name": "r²SCAN+U (U = 1.7 eV on Mn), from cells of slightly less and more volume with the shape and atoms relaxed, at 0 K", "program": "dft", "known_error": "In our tests of r²SCAN on nine mostly stiff crystals without moments, the gap's dE/d ln V was on average 1.0 eV from the measured one and its dE/dP 7 meV per GPa, though a soft crystal's error per GPa can be many times that, and those tests say nothing of a magnet's slopes."}, "notes": ["The remaining notes are on the crystal's structure and ground state.", "In our tests on oxides, the gap in r²SCAN with a U missed measured ones by 0.5 eV on average, and was about as often too wide as too narrow.", "r²SCAN+U can choose the wrong magnetic order, or give one to a crystal that really has none."], "caution": "Some of these results are doubtful; see the notes after them.", "values": {"gap_slope_with_pressure_meV_per_GPa": -0.9, "gap_slope_with_log_volume_eV": 0.12, "least_direct_gap_slope_with_log_volume_eV": -0.21, "log_moment_slope_with_log_volume": 0.25, "hydrostatic_bulk_modulus_GPa": 141}, "structure": {"cell": {"a": 5.502, "b": 5.709, "c": 6.867, "alpha": 107.1, "beta": 98.29, "gamma": 108.1}, "sites": [["Y", "2i", 0.3531, 0.6999, 0.2247], ["Mn", "1a", 0, 0, 0], ["Mn", "1b", 0, 0, 0.5], ["Ge", "2i", 0.3068, 0.6609, 0.7383], ["O", "2i", 0.0368, 0.6534, 0.8512], ["O", "2i", 0.0867, 0.9225, 0.2401], ["O", "2i", 0.2892, 0.3457, 0.5925], ["O", "2i", 0.3269, 0.8603, 0.5877], ["O", "2i", 0.4271, 0.2507, 0.0419]], "relaxed_in": "r²SCAN+U (U = 1.7 eV on Mn)", "starting_structure": "a calculated one from the Open Quantum Materials Database"}, "ground_state": {"method": "r²SCAN+U", "program": "dft", "energy_above_hull_meV_per_atom": 18, "band_gap_eV": 1.62, "magnetic_order": "antiferromagnetic"}, "notes_on_the_results": {"notes": ["With 2% less and more volume (steps of 0.02 in ln V), and the shape and atoms relaxed, in the same magnetic order, the pressure changes by +2.96 and −2.68 GPa, which is a bulk modulus of 141 GPa. Each 1% of volume changes a by 0.38%, b by 0.22% and c by 0.32%, and the angles too.", "The r²SCAN+U gap changes by −5 meV when squeezed and by 0 meV when stretched, so dE/d ln V is 0.12 eV and dE/dP is −0.9 meV per GPa. The two sides differ, so that slope is rough.", "The least direct gap changes by +2 meV when squeezed and by −7 meV when stretched, so its dE/d ln V is −0.21 eV and its dE/dP is 1.5 meV per GPa. The two sides differ, so that slope is rough.", "The integral of the spin density's size, which is 0.52 μB per atom, changes by −0.48% when squeezed and by +0.51% when stretched, so d ln m/d ln V is 0.25.", "A slope of under 1 eV in the volume is within the method's error, so even its sign is unsure."]}, "run_times": {"this_property": ["r²SCAN+U relaxation in a fixed cell, 11 runs (32 atoms, 120 k-points, spin-polarised): from 49 s (2 steps) to 2.3 min (5 steps) on 16 vCPUs, summing to 17 min.", "r²SCAN+U single point with band energies, 3 runs (32 atoms, 120 k-points, bands at 77 k-points, spin-polarised): 42 to 60 s each on 16 vCPUs (AMD EPYC), summing to 2.6 min.", "Together these used 5.1 vCPU-hours."]}}